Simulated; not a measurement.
{"formula": "Sc2ZrInN", "space_group": "P4/mmm", "property": "electric field gradients and quadrupole couplings", "method": {"name": "r²SCAN", "program": "dft", "known_error": "In our tests on 74 crystals, 83 quadrupole couplings of various elements lay typically 10% from the measured ones, and within 25% four times in five, though small ones can be far off."}, "notes": ["The gradients are for atoms at rest. Vzz is the tensor's principal value of largest size. A coupling is the size of eQVzz/h, for the isotope's tabulated quadrupole moment Q (Stone, IAEA, INDC(NDS)-0833, 2021).", "Spin–orbit coupling is left out, which can move the gradients at and beside In. In our tests it moved some heavy elements' by next to nothing, and Bi's in Bi₂Se₃ by over half."], "caution": "Some of these results are doubtful; see the notes after them.", "values": {"sites": {"Sc": {"Vzz_1e21_V_per_m2": -6.88, "asymmetry": 0.37, "isotope": "45Sc", "quadrupole_coupling_size_MHz": 36.6, "highest_NQR_line_MHz": 7.73}, "Zr": {"Vzz_1e21_V_per_m2": -17.5, "asymmetry": 0.0, "isotope": "91Zr", "quadrupole_coupling_size_MHz": 74.3, "highest_NQR_line_MHz": 22.3}, "In": {"Vzz_1e21_V_per_m2": 1.32, "asymmetry": 0.0, "Vzz_axis": "along c", "isotope": "115In", "quadrupole_coupling_size_MHz": 24.6, "highest_NQR_line_MHz": 4.1}, "N": {"Vzz_1e21_V_per_m2": -0.76, "asymmetry": 0.0, "isotope": "14N", "quadrupole_coupling_size_MHz": 0.374, "highest_NQR_line_MHz": 0.281}}}, "structure": {"cell": {"a": 4.453, "c": 4.499}, "sites": [["Sc", "2e", 0, 0.5, 0.5], ["Zr", "1a", 0, 0, 0], ["In", "1c", 0.5, 0.5, 0], ["N", "1b", 0, 0, 0.5]], "relaxed_in": "r²SCAN", "starting_structure": "a calculated one from the Alexandria database"}, "ground_state": {"method": "r²SCAN", "program": "dft", "energy_above_hull_meV_per_atom": 32, "magnetic_order": "none"}, "notes_on_the_results": {"notes": ["By Löwdin's projections, In's p orbital along the axis of Vzz holds 0.98 electrons, and the two across it 0.95 each on average. These counts move charge from anions to cations, so they compare only between sites with like neighbours, and to about 0.03 electron. In our tests an imbalance of under 0.2 electron followed the gradient poorly.", "At Sc, Zr and N, a coarser mesh of k-points may change the gradient by up to a quarter, or by 0.04 × 10²¹ V/m² where it is small."]}, "run_times": {"this_property": ["r²SCAN single point with electric field gradients, 2 runs (5 atoms): 13 s (2,016 k-points) and 23 s (4,212 k-points) on 4 vCPUs (AMD EPYC).", "r²SCAN single point (5 atoms, 972 k-points): 12 s on 4 vCPUs (AMD EPYC).", "Together these used 3.2 vCPU-minutes."]}}